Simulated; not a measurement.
{"formula": "SrPdPuO6", "space_group": "P-31c", "property": "relaxed structure and formation energy", "method": {"name": "r²SCAN", "program": "dft", "known_error": "On compounds of Pa to Cm in our tests, with or without rVV10, it missed over 50 measured formation enthalpies by 0.07 to 0.08 eV per atom and 147 volumes by 2.2% on average."}, "notes": ["A learned potential took the relaxation's first steps, and DFT finished it. No distortion of lower symmetry was looked for, except any that an order of spins or orbitals brings, so the crystal may be unstable against one.", "The values with spin–orbit coupling rest on a further run, with no atom moved and the spins started along c. All the others leave it out. With Pa to Cm we haven't tested the coupling's effect on the formation energy against measurement, and it can differ much between functionals and between programs.", "The hull is built from a list of measured and predicted phases of these elements, in the same method. Most of those were relaxed by a learned potential and then loosely by DFT, which in a few left the potential's cell as it was.", "In our tests the cohesive energies of 22 transition metals missed by 0.4 eV per atom on average, and a compound carries its elements' errors in proportion.", "In our tests the cohesive energies of Th to Cm missed by up to 1 eV per atom.", "The density takes Pu's mass number as 244.", "Our list of phases has no other structure of this formula, so none was compared.", "A partly filled 5f shell has several states in r²SCAN, and a calculation can end in one that is up to 0.1 eV per atom above the lowest, with another gap and another ranking of the magnetic orders.", "The moments on plutonium are the spins alone, without the orbital moment, which opposes the spin and is usually as large or larger. The real moments on plutonium, and their order, may be quite different, or they may vanish.", "Plutonium has no stable isotope, so this crystal is radioactive.", "Its gap is called direct or indirect in the zone of the magnetic cell, which is twice as large as the crystal's primitive cell and folds its bands. r²SCAN puts the filled 5f levels of plutonium too high and the empty ones too low, so the real gap may be much wider than r²SCAN's, as it was by 1.5 to 2 eV in our tests of three dioxides.", "r²SCAN can choose the wrong magnetic order, or give one to a crystal that really has none."], "caution": "Some of these results are doubtful; see the notes after them.", "structure": {"cell": {"a": 5.312, "c": 10.962}, "sites": [["Sr", "2b", 0, 0, 0], ["Pd", "2c", "1/3", "2/3", 0.25], ["Pu", "2d", "2/3", "1/3", 0.25], ["O", "12i", -0.0077, 0.3582, 0.6477]], "relaxed_in": "r²SCAN", "before_relaxation": {"source": "a calculated one from the Alexandria database", "space_group": "P-31c", "cell": {"a": 5.362, "c": 11.1}, "sites": [["Sr", "2b", 0, 0, 0], ["Pd", "2c", "1/3", "2/3", 0.25], ["Pu", "2d", "2/3", "1/3", 0.25], ["O", "12i", 0.0005, 0.3617, 0.6474]]}}, "values": {"formation_energy_eV_per_atom": -2.094, "energy_above_hull_meV_per_atom": 69, "cohesive_energy_eV_per_atom": 5.0, "band_gap_eV": 0.86, "gap_is_direct": false, "least_direct_gap_eV": 0.89, "density_g_per_cm3": 6.62, "volume_Å3_per_atom": 14.88, "magnetic_order": "antiferromagnetic", "kind_of_order_is_decided_in_this_method": false, "net_moment_μB_per_formula_unit": 0.0, "formation_energy_with_spin_orbit_eV_per_atom": -2.154, "band_gap_with_spin_orbit_eV": 0.76, "dimensions_of_bonding": 3, "is_polar": false, "nearest_neighbours_Å": {"Pd–O": 2.01, "Pu–O": 2.06, "Sr–O": 2.51}, "neighbours": {"Sr": "6 O at 2.51 Å [SrO₆ octahedron, angles 83 to 97°]", "Pd": "6 O at 2.01 Å [PdO₆ octahedron, angles 84 to 93°]", "Pu": "6 O at 2.06 Å [PuO₆ octahedron, angles 81 to 93°]", "O": "1 Pd at 2.01 Å, 1 Pu at 2.06 Å and 1 Sr at 2.51 Å"}, "shortest_distances_of_other_pairs_Å": {"Pd–Pu": 3.07}, "lowest_mixture_of_other_formulas": [{"formula": "SrPuO4", "space_group": "Pbcm", "share_of_atoms": 0.667, "formation_energy_eV_per_atom": -3.02, "structure_is_by_analogy": true}, {"formula": "PdO2", "space_group": "Pnnm", "share_of_atoms": 0.333, "formation_energy_eV_per_atom": -0.449, "structure_is_by_analogy": true}], "energy_above_that_mixture_meV_per_atom": 69}, "notes_on_the_results": {"notes": ["Through its 6 O, Sr shares corners with 6 Pd and 6 Pu. Through its 6 O, Pd shares edges with 3 Pu, and corners with 6 Sr. Through its 6 O, Pu shares edges with 3 Pd, and corners with 6 Sr.", "The formation energy is relative to fcc Sr (ferromagnetic in r²SCAN, unlike the real metal; the moments lower that metal by about 8 meV per Sr atom), fcc Pd (ferromagnetic in r²SCAN, unlike the real metal; the moments lower that metal by about 10 meV per Pd atom), distorted δ-Pu (not its usual form, antiferromagnetic in r²SCAN, unlike the real metal) and O₂ molecules.", "The magnetic order is undecided, since the lowest states are too close to rank with confidence.", "In its magnetic order, a distortion strains the crystal by up to 0.2% and shifts atoms by up to 0.03 Å, which is averaged out in the structure that is given. Before that averaging, Pu has 6 O (2 at 2.05, 2 at 2.06 and 2 at 2.08 Å)."]}, "run_times": {"relaxation_and_ground_state": ["The learned potential PET-OMat, first guess at the structure, which DFT may not use (18 atoms): 11 s on 4 vCPUs (Intel Xeon).", "r²SCAN single point, 3 runs (18 atoms): from 20 s (147 k-points, light settings) to 46 s (48 k-points, spin-polarised) on 4 vCPUs (Intel Xeon), summing to 1.9 min.", "r²SCAN single point, 22 runs (spin-polarised): from 18 s (18 atoms, 147 k-points, light settings) to 7.0 min (36 atoms, 96 k-points, light settings) on 16 vCPUs, summing to 36 min.", "r²SCAN single point (36 atoms, 96 k-points, spin-polarised, light settings): 3.6 min on 32 vCPUs (Intel Xeon).", "r²SCAN relaxation, 5 runs (spin-polarised): from 69 s (18 atoms, 196 k-points, 5 steps) to 8.8 min (36 atoms, 72 k-points, 3 steps) on 16 vCPUs (Intel Xeon), summing to 23 min.", "r²SCAN single point with band energies, 3 runs (36 atoms, spin-polarised): from 74 s (24 k-points, bands at 14 k-points) to 4.5 min (72 k-points, bands at 153 k-points) on 16 vCPUs (Intel Xeon), summing to 8.7 min.", "r²SCAN+SOC single point with band energies (36 atoms, 24 k-points, bands at 14 k-points): 16 min on 16 vCPUs (Intel Xeon).", "Together these used 24 vCPU-hours."]}}